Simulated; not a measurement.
{"formula": "Pt2Au3", "space_group": "R-3m", "property": "relaxed structure and formation energy", "method": {"name": "r²SCAN", "program": "dft", "known_error": "On alloys and other crystals with few anions or none in our tests, it missed measured formation enthalpies by 0.05 eV per atom and volumes by 1.5% on average. Its competing phases and elements may have used any of our builds. Put on one zero, their energies agreed within 0.13 meV per atom in nine of ten, but about one magnetic run in fifty ended in another state."}, "notes": ["A learned potential took the relaxation's first steps, and DFT finished it. No distortion of lower symmetry was looked for, except any that an order of spins or orbitals brings, so the crystal may be unstable against one.", "The values with spin–orbit coupling rest on a further run, with no atom moved. All the others leave it out.", "The hull is built from a list of measured and predicted phases of these elements, in the same method. Most of those were relaxed by a learned potential and then loosely by DFT, which in a few left the potential's cell as it was.", "In our tests the cohesive energies of 22 transition metals missed by 0.4 eV per atom on average, and a compound carries its elements' errors in proportion.", "The states at the Fermi level are averaged over about 0.1 eV.", "A label such as Au1 counts that element's sites, in the structure's order.", "The formation energy is relative to fcc Pt and fcc Au.", "Our list of phases has no other structure of this formula, so none was compared."], "structure": {"cell": {"a": 2.847, "c": 35.298}, "sites": [["Pt", "6c", 0, 0, 0.3995], ["Au", "3a", 0, 0, 0], ["Au", "6c", 0, 0, 0.2008]], "relaxed_in": "r²SCAN", "before_relaxation": {"source": "a calculated one from the Alexandria database", "space_group": "R-3m", "cell": {"a": 2.864, "c": 35.811}, "sites": [["Pt", "6c", 0, 0, 0.3995], ["Au", "3a", 0, 0, 0], ["Au", "6c", 0, 0, 0.2011]]}}, "values": {"formation_energy_eV_per_atom": 0.016, "energy_above_hull_meV_per_atom": 16, "cohesive_energy_eV_per_atom": 4.31, "band_gap_eV": 0.0, "states_at_fermi_level_per_eV_per_atom": 0.43, "unenhanced_sommerfeld_coefficient_mJ_per_K2_per_mol_of_atoms": 1.02, "density_g_per_cm3": 19.73, "volume_Å3_per_atom": 16.51, "magnetic_order": "none", "formation_energy_with_spin_orbit_eV_per_atom": 0.011, "band_gap_with_spin_orbit_eV": 0.0, "states_at_fermi_level_with_spin_orbit_per_eV_per_atom": 0.46, "dimensions_of_bonding": 3, "is_polar": false, "nearest_neighbours_Å": {"Au–Au": 2.85, "Pt–Pt": 2.85}, "neighbours": {"Pt": "6 Pt at 2.85 Å and 6 Au at 2.86 Å [cuboctahedron]", "Au1": "6 Au at 2.85 Å and 6 Pt at 2.86 Å [cuboctahedron]", "Au2": "9 Au (6 at 2.85 and 3 at 2.92 Å) and 3 Pt at 2.86 Å [cuboctahedron]"}, "lowest_mixture_of_other_formulas": [{"formula": "Au", "share_of_atoms": 0.6}, {"formula": "Pt", "share_of_atoms": 0.4}], "energy_above_that_mixture_meV_per_atom": 16}, "notes_on_the_results": {"notes": ["The relaxed crystal is itself among the listed phases, one from Alexandria.", "No lower state came from starting with parallel spins. The first, coarse run had moments, which died in the relaxation."]}, "run_times": {"relaxation_and_ground_state": ["The learned potential PET-MAD, first guess at the structure, which DFT may not use (5 atoms): 20 s on 4 vCPUs (AMD EPYC).", "r²SCAN single point, 5 runs (5 atoms): from 7 s (128 k-points, spin-polarised) to 21 s (400 k-points, spin-polarised, light settings) on 4 vCPUs (Intel Xeon), summing to 56 s.", "r²SCAN relaxation, 3 runs (5 atoms, 5 steps): from 17 s (1,323 k-points) to 45 s (675 k-points, spin-polarised) on 4 vCPUs (Intel Xeon), summing to 83 s.", "r²SCAN single point with band energies (5 atoms, 675 k-points, bands at 280 k-points): 13 s on 4 vCPUs (AMD EPYC 9R45).", "r²SCAN single point with density of states (5 atoms, 200 k-points, 1,600-point k-mesh for the density of states): 12 s on 4 vCPUs (Intel Xeon 6975P-C).", "r²SCAN+SOC single point with density of states (5 atoms, 200 k-points, 1,600-point k-mesh for the density of states): 21 s on 4 vCPUs (AMD EPYC 9R45).", "Together these used 14 vCPU-minutes."]}}